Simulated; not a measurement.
{"series": "NiCl*, on the clean faces of conductors", "what_changes": "the face", "about": "These values are gathered from the members' own records, and the series may have further members that aren't given here. A pair of members is compared in the methods that have both. The methods disagree on it if two put it in opposite orders, each by more than any stated margin, and it's otherwise too close to tell if one is within that margin. Signs are counted likewise. A percentage is null where the mean size is within the margin. Agreement between methods doesn't show that they're right.", "quantities": [{"quantity": "the energy of Ni(solid) + HCl(g) → NiCl* + 0.5 H2(g), in eV", "methods_and_checks": ["Plane-wave PAW DFT. rev-vdW-DF2 made the structures and vibrations, from starts that learned potentials proposed, and r²SCAN+rVV10, optB88-vdW and RPBE are single points on those structures. optB88-vdW is close kin to rev-vdW-DF2, so their agreement shows little, and RPBE has no dispersion, so it binds large fragments too weakly. A star marks what is adsorbed. Each fragment is alone in its cell on a clean face, where a film that grows is crowded and rough. Energies are electronic, with no zero-point energy unless they say so. Against 9 binding energies of H, O and small molecules on Ru, Rh and Ir, derived from measurements, the mean absolute error was 0.33 eV (29% of the mean size) in rev-vdW-DF2, 0.49 (43%) in r²SCAN+rVV10, 0.33 (29%) in optB88-vdW and 0.29 (25%) in RPBE. In rev-vdW-DF2, all of them were too strong. RPBE's error is mostly that of NH₃ and two alkanes, which it binds too weakly or not at all. In rev-vdW-DF2, 7 differences between them of over 0.2 eV (0.61 on average) were 25% off, and 100% had the right sign. So rev-vdW-DF2 missed our pass mark (0.2 eV and 25%, with differences under 50% off and 85% right in sign). Trends between faces are barely tested. No measured case had a halogen, a precursor or a large ligand, or was on Mo or a compound. In all 26 whole reactions that were checked against tabulated enthalpies (of metal halides, carbonyls and RuO₄), all four methods put the way from the gaseous precursor to the film too far uphill, by a mean 1.6 to 1.9 eV a molecule (47% to 57% of the mean size). Their spread doesn't show this error, and how it's shared among the steps is unknown."], "members": [{"member": "Ni(111)", "rev-vdW-DF2": -0.22, "r²SCAN+rVV10": -0.4, "optB88-vdW": -0.33, "RPBE": 0.09}, {"member": "NiAl(100)", "rev-vdW-DF2": -2.22, "r²SCAN+rVV10": -2.2, "optB88-vdW": -2.34, "RPBE": -2.01}, {"member": "NiAl(110)", "rev-vdW-DF2": -0.48, "r²SCAN+rVV10": -0.39, "optB88-vdW": -0.59, "RPBE": -0.21}, {"member": "NiSi(010)", "rev-vdW-DF2": -1.6, "r²SCAN+rVV10": -1.76, "optB88-vdW": -1.61, "RPBE": -1.26}, {"member": "NiSi(111)", "rev-vdW-DF2": -1.9, "r²SCAN+rVV10": -2.05, "optB88-vdW": -1.91, "RPBE": -1.61}, {"member": "NiSi₂(111)", "rev-vdW-DF2": -1.35, "r²SCAN+rVV10": -1.41, "optB88-vdW": -1.36, "RPBE": -1.15}, {"member": "Ni₂Al₃(10-11)", "rev-vdW-DF2": -2.26, "r²SCAN+rVV10": -2.27, "optB88-vdW": -2.39, "RPBE": -2.1}, {"member": "δ-Ni₂Si(100)", "rev-vdW-DF2": -1.35, "r²SCAN+rVV10": -1.45, "optB88-vdW": -1.34, "RPBE": -1.02}], "agreement": {"margin": 0.05, "all methods but RPBE": {"on_each_member's_sign": {"agree": 8, "disagree": 0}, "on_each_pair's_order": {"agree": 25, "disagree": 0, "too_close_to_tell": 3}}, "all methods": {"on_each_member's_sign": {"agree": 7, "disagree": 1}, "on_each_pair's_order": {"agree": 25, "disagree": 0, "too_close_to_tell": 3}}, "r²SCAN+rVV10 against rev-vdW-DF2": {"on_each_member's_sign": {"agree": 8, "disagree": 0}, "on_each_pair's_order": {"agree": 25, "disagree": 0, "too_close_to_tell": 3}, "mean_difference": -0.0687, "mean_absolute_difference_as_percent_of_the_mean_size": 6.8, "mean_absolute_difference_in_changes_between_members_as_percent_of_their_mean_size": 13.1}, "optB88-vdW against rev-vdW-DF2": {"on_each_member's_sign": {"agree": 8, "disagree": 0}, "on_each_pair's_order": {"agree": 26, "disagree": 0, "too_close_to_tell": 2}, "mean_difference": -0.0612, "mean_absolute_difference_as_percent_of_the_mean_size": 4.5, "mean_absolute_difference_in_changes_between_members_as_percent_of_their_mean_size": 7.8}, "RPBE against rev-vdW-DF2": {"on_each_member's_sign": {"agree": 7, "disagree": 1}, "on_each_pair's_order": {"agree": 26, "disagree": 0, "too_close_to_tell": 2}, "mean_difference": 0.264, "mean_absolute_difference_as_percent_of_the_mean_size": 18.5, "mean_absolute_difference_in_changes_between_members_as_percent_of_their_mean_size": 9.0}}}]}